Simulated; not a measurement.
{"material": "amorphous SiO₂/largely crystalline HfO₂ with an oxide layer of 50% Nb and 50% Zr", "family": "dipole layers between amorphous silica and largely crystalline hafnia", "design": {"dopant": "Nb", "codopant": "Zr", "share": 50}, "added_cations_1e14_per_cm2": {"Nb": 3.63, "Zr": 3.63}, "method": "Learned potentials made this structure. NEP89 quenched the two films, and PET-MAD relaxed them, and then, with every mass set to 25 u, melted the middle of the stack at 5000 K, held it at 3200 K for 4.5 ps, cooled it to 1400 K in 9 ps and then to 100 K, and relaxed it. r²SCAN at 500 eV (PAW, Γ point, dipole correction) then relaxed it for up to 12 steps, towards 0.12 eV/Å. Atoms tagged 0 stayed where the potentials put them, and those tagged 2 moved as one body. The undoped stacks' and crystalline oxides' values were calculated beforehand in the DFT code, with the same PAW files. A threshold shift is the vacuum step of a blank, which is the same stack with a layer of HfO₂, less this stack's.", "check_against_measurements": "This method missed its check: for six elements, differences between mean shifts were 0.32 V off, where 0.25 was allowed and predicting no change gives 0.44. That supports a large change's direction, and not its size. The other quantities are unchecked. No measured shift was compared for Nb. No measured shift was compared for Zr.", "limits": "There is no silicon channel, gate metal or fixed charge, and the layer was put at the interface by hand. The potentials have no explicit long-range electrostatics. PET-MAD's energies favour large dipoles more than r²SCAN's do, so it probably exaggerates differences between layers. The slab's free faces can set its gap. The melt's height is fixed by an assumed volume for each oxide, which the added thickness mostly repeats.", "note": "This is one small glass. Its step scatters from glass to glass by 0.6 to 1.2 V, depending on the layer, so only the mean of many is a prediction. A state's shares are as the DFT code divides it among the atoms, and another division would give other shares.", "zero_of_the_shifts": "The blank only adds HfO₂ to HfO₂, which should shift nothing, yet its vacuum step lies 0.26 ± 0.05 V from that of the stack with no layer, for an unknown cause. So the zero of these shifts is unsure by about that much, and those from the blank were mostly more negative than the measured ones. This layer's mean shift is negative from the blank and positive from the stack with no layer, so the calculation doesn't show which way it moves a threshold.", "threshold_shift_of_all_cells_V": {"mean": -0.132, "standard_error": 0.067, "cells": 126, "mean_from_the_stack_with_no_layer": 0.133}, "r2SCAN": {"vacuum_step_hafnia_less_silica_eV": -1.747, "slab_gap_eV": 3.309, "highest_filled_state_shares": {"O": 0.94, "Si": 0.01, "Hf": 0.03, "Zr": 0.02, "Nb": 0.01}, "lowest_empty_state_shares": {"O": 0.32, "Si": 0.0, "Hf": 0.03, "Zr": 0.01, "Nb": 0.63}, "threshold_shift_V": 0.749, "largest_force_left_eV_per_angstrom": 0.54, "dopants": {"Nb": {"effective_coordination_number": 4.34, "oxygen_bond_angstrom": 1.901, "share_of_its_oxygens_on_Si": 0.06, "share_of_its_oxygens_on_Hf": 0.56}, "Zr": {"effective_coordination_number": 5.63, "oxygen_bond_angstrom": 2.094, "share_of_its_oxygens_on_Si": 0.22, "share_of_its_oxygens_on_Hf": 0.57}}, "Si_O_Si_bridges": 45, "oxygens_on_one_Si": 6, "O_O_bonds": 0}, "structure_from_the_learned_potentials": {"cell_angstrom": [10.5, 10.5, 30.0], "elements": "O O Si Si Si Si O Si O O O Si O O O O O O O O Si Si Si Si O O O O O O O Si O O O O O O Si O Si O O O Si Si Si Si O O Si Si Si O O O Si O O O O O O Si Si Si O O O O O O Hf O O O Hf O Hf O O Hf Hf O Hf O O O O Hf O Hf Hf O O O O O O O O O O O O O O O O Hf O O Hf Hf O Hf O O O O Hf Hf Hf O Hf Hf Hf Hf O O O O O O Hf O O O O Hf Hf O O Hf O O Zr Zr Nb O Nb O O O O O Nb O O Nb Zr O O O Zr O O O O O", "tags": "01000011111001110101001001000010001001101101101111101111101100010011000011211122222122212221112211222121211111121222211212121221121122211211212111111111111111111111111111", "positions_angstrom": [[1.488, 1.186, 7.17], [3.633, 1.419, 10.17], [5.208, 3.607, 6.514], [2.001, 6.512, 8.735], [0.108, 1.765, 7.865], [2.524, 10.424, 6.944], [0.363, 3.803, 11.304], [8.071, 1.124, 12.156], [3.519, 3.282, 11.909], [3.885, 0.847, 12.85], [6.927, 2.304, 12.252], [10.142, 4.735, 8.165], [2.964, 9.984, 8.463], [9.47, 8.699, 10.78], [4.781, 9.67, 10.42], [8.3, 0.638, 13.667], [0.076, 7.246, 5.371], [9.561, 8.19, 13.39], [6.92, 10.474, 6.383], [5.911, 9.419, 12.948], [5.449, 0.636, 6.717], [6.545, 5.991, 6.656], [4.143, 4.738, 11.762], [3.738, 6.014, 6.379], [5.057, 3.62, 8.131], [6.638, 3.865, 10.178], [7.717, 6.801, 5.9], [5.443, 2.107, 6.037], [2.614, 6.814, 5.547], [1.752, 9.341, 6.012], [2.374, 7.161, 10.118], [5.653, 4.68, 9.194], [9.348, 0.839, 7.355], [1.266, 7.563, 7.739], [6.811, 8.176, 10.77], [9.539, 5.99, 7.344], [3.376, 6.123, 7.964], [4.19, 7.835, 11.958], [9.621, 4.823, 11.068], [9.103, 8.836, 6.486], [5.467, 8.76, 11.546], [0.328, 1.79, 9.459], [10.342, 3.314, 7.384], [9.46, 1.715, 11.648], [6.888, 3.853, 11.775], [9.23, 7.217, 6.3], [3.189, 1.727, 11.7], [10.377, 8.356, 14.791], [4.496, 5.194, 10.229], [9.21, 4.612, 9.499], [0.334, 2.203, 11.032], [4.172, 0.146, 9.342], [2.713, 7.226, 11.691], [8.328, 4.539, 12.015], [10.11, 6.3, 11.459], [1.378, 8.031, 12.212], [10.249, 7.831, 11.942], [7.96, 9.428, 8.58], [1.582, 1.512, 11.78], [7.632, 0.088, 10.993], [6.523, 4.466, 6.088], [3.907, 4.44, 5.951], [3.986, 0.092, 6.197], [7.994, 9.202, 10.226], [1.427, 7.761, 6.122], [8.323, 10.082, 7.153], [5.639, 4.666, 12.515], [2.983, 5.735, 12.311], [5.176, 6.732, 6.189], [1.083, 5.178, 8.775], [6.45, 5.825, 8.307], [5.37, 0.556, 8.336], [7.324, 1.559, 20.492], [3.978, 5.291, 19.16], [7.457, 4.241, 22.807], [2.233, 2.833, 20.844], [7.589, 7.126, 20.41], [9.232, 5.565, 20.802], [7.457, 8.022, 24.186], [0.462, 6.775, 22.604], [3.957, 4.247, 22.816], [5.708, 5.358, 23.09], [3.955, 8.025, 24.192], [9.264, 8.153, 20.774], [5.707, 0.114, 23.099], [0.457, 4.246, 22.816], [9.207, 1.476, 24.579], [7.769, 3.33, 19.659], [2.206, 1.481, 24.586], [3.957, 2.777, 24.21], [5.707, 1.478, 24.576], [0.395, 7.058, 20.522], [9.186, 4.565, 18.919], [0.213, 3.209, 19.355], [2.207, 9.173, 24.623], [2.207, 3.926, 24.629], [0.599, 5.705, 18.979], [1.369, 1.728, 16.449], [9.203, 3.921, 24.628], [0.46, 9.5, 22.806], [3.949, 1.528, 22.623], [0.384, 0.198, 18.988], [2.206, 6.731, 24.57], [0.71, 9.799, 14.623], [7.456, 1.523, 22.621], [7.433, 5.712, 18.826], [8.87, 0.3, 16.564], [3.369, 2.661, 18.651], [9.85, 5.171, 16.915], [5.888, 4.408, 19.315], [9.02, 2.837, 17.338], [3.945, 6.776, 22.606], [9.173, 9.631, 18.097], [0.459, 8.023, 24.191], [5.709, 9.169, 24.618], [2.207, 0.119, 23.104], [7.457, 9.496, 22.8], [2.222, 8.09, 20.62], [5.772, 5.617, 20.948], [3.955, 9.5, 22.806], [2.152, 9.521, 19.232], [0.457, 2.776, 24.211], [3.875, 1.602, 20.453], [9.208, 6.726, 24.558], [0.502, 1.568, 20.5], [9.207, 5.357, 23.09], [2.207, 5.363, 23.095], [3.983, 6.885, 20.438], [5.682, 0.326, 20.933], [5.71, 3.923, 24.629], [7.655, 8.407, 18.728], [2.142, 0.295, 20.922], [5.705, 6.729, 24.557], [0.459, 1.528, 22.624], [7.457, 2.774, 24.207], [2.205, 5.597, 20.981], [9.178, 0.851, 20.992], [9.206, 9.166, 24.616], [3.969, 8.087, 18.67], [3.332, 2.871, 16.677], [9.208, 0.113, 23.099], [5.745, 8.091, 20.508], [7.455, 6.77, 22.602], [2.129, 4.256, 19.399], [5.343, 3.864, 17.303], [9.9, 2.891, 14.817], [0.653, 6.808, 17.032], [8.091, 1.657, 15.368], [5.65, 4.661, 15.614], [5.341, 6.585, 15.892], [0.005, 3.343, 16.43], [3.911, 0.115, 19.062], [1.834, 4.154, 17.088], [2.66, 6.832, 16.91], [3.586, 1.168, 15.555], [5.496, 2.801, 20.427], [2.024, 0.056, 15.718], [9.724, 8.364, 16.338], [6.188, 1.195, 15.322], [4.15, 7.931, 16.569], [5.789, 9.516, 19.013], [7.172, 3.852, 15.123], [4.097, 3.88, 15.038], [2.147, 9.505, 17.16], [4.993, 0.049, 14.298], [0.829, 7.085, 15.021], [5.466, 9.25, 17.0], [7.411, 0.387, 18.89], [3.59, 9.108, 15.086], [0.405, 8.193, 18.636]]}, "structure_after_r2SCAN": {"cell_angstrom": [10.5, 10.5, 30.0], "elements": "O O Si Si Si Si O Si O O O Si O O O O O O O O Si Si Si Si O O O O O O O Si O O O O O O Si O Si O O O Si Si Si Si O O Si Si Si O O O Si O O O O O O Si Si Si O O O O O O Hf O O O Hf O Hf O O Hf Hf O Hf O O O O Hf O Hf Hf O O O O O O O O O O O O O O O O Hf O O Hf Hf O Hf O O O O Hf Hf Hf O Hf Hf Hf Hf O O O O O O Hf O O O O Hf Hf O O Hf O O Zr Zr Nb O Nb O O O O O Nb O O Nb Zr O O O Zr O O O O O", "tags": "01000011111001110101001001000010001001101101101111101111101100010011000011211122222122212221112211222121211111121222211212121221121122211211212111111111111111111111111111", "positions_angstrom": [[1.488, 1.186, 7.17], [3.664, 1.331, 10.303], [5.208, 3.607, 6.514], [2.001, 6.512, 8.735], [0.108, 1.765, 7.865], [2.524, 10.424, 6.944], [0.366, 3.827, 11.278], [8.052, 1.109, 12.049], [3.586, 3.227, 11.935], [3.649, 0.778, 13.082], [6.946, 2.324, 12.247], [10.142, 4.735, 8.165], [2.964, 9.984, 8.463], [9.509, 8.751, 10.616], [4.788, 9.571, 10.331], [8.281, 0.533, 13.522], [0.076, 7.246, 5.371], [9.401, 8.141, 13.116], [6.92, 10.474, 6.383], [5.886, 9.508, 12.892], [5.449, 0.636, 6.717], [6.545, 5.991, 6.656], [4.13, 4.706, 11.771], [3.738, 6.014, 6.379], [5.057, 3.62, 8.131], [6.634, 3.869, 10.189], [7.717, 6.801, 5.9], [5.443, 2.107, 6.037], [2.614, 6.814, 5.547], [1.752, 9.341, 6.012], [2.425, 7.144, 10.106], [5.653, 4.68, 9.194], [9.348, 0.839, 7.355], [1.266, 7.563, 7.739], [6.846, 8.162, 10.804], [9.539, 5.99, 7.344], [3.376, 6.123, 7.964], [4.205, 7.811, 11.971], [9.623, 4.827, 11.01], [9.103, 8.836, 6.486], [5.468, 8.756, 11.526], [0.369, 1.802, 9.447], [10.342, 3.314, 7.384], [9.42, 1.743, 11.537], [6.921, 3.871, 11.772], [9.23, 7.217, 6.3], [3.168, 1.668, 11.817], [10.247, 8.412, 14.47], [4.502, 5.17, 10.251], [9.178, 4.564, 9.465], [0.332, 2.227, 11.009], [4.172, 0.146, 9.342], [2.722, 7.222, 11.682], [8.34, 4.596, 11.988], [10.133, 6.32, 11.25], [1.355, 8.039, 12.11], [10.242, 7.839, 11.754], [7.96, 9.428, 8.58], [1.545, 1.554, 11.813], [7.575, 0.111, 10.886], [6.523, 4.466, 6.088], [3.907, 4.44, 5.951], [3.986, 0.092, 6.197], [7.981, 9.2, 10.194], [1.427, 7.761, 6.122], [8.323, 10.082, 7.153], [5.659, 4.682, 12.554], [2.98, 5.72, 12.309], [5.176, 6.732, 6.189], [1.083, 5.178, 8.775], [6.45, 5.825, 8.307], [5.37, 0.556, 8.336], [7.25, 1.597, 20.009], [3.905, 5.333, 18.701], [7.381, 4.292, 22.331], [2.196, 2.862, 20.401], [7.493, 7.146, 19.928], [9.161, 5.617, 20.317], [7.381, 8.073, 23.71], [0.386, 6.827, 22.128], [3.881, 4.298, 22.34], [5.632, 5.409, 22.614], [3.879, 8.076, 23.715], [9.165, 8.214, 20.233], [5.631, 0.165, 22.622], [0.381, 4.297, 22.34], [9.131, 1.527, 24.102], [7.688, 3.295, 19.006], [2.13, 1.532, 24.11], [3.881, 2.828, 23.734], [5.631, 1.529, 24.1], [0.324, 7.094, 20.05], [9.135, 4.585, 18.398], [0.108, 3.319, 19.072], [2.131, 9.224, 24.146], [2.131, 3.977, 24.153], [0.545, 5.759, 18.516], [1.447, 1.908, 15.609], [9.127, 3.973, 24.152], [0.384, 9.551, 22.33], [3.873, 1.579, 22.147], [0.292, 0.28, 18.578], [2.13, 6.782, 24.093], [0.568, 9.826, 14.243], [7.38, 1.575, 22.145], [7.369, 5.727, 18.367], [8.86, 0.337, 16.265], [3.346, 2.703, 18.238], [9.798, 5.244, 16.436], [5.821, 4.421, 18.807], [9.266, 2.83, 16.846], [3.869, 6.827, 22.129], [9.09, 9.627, 17.729], [0.383, 8.074, 23.714], [5.633, 9.22, 24.142], [2.131, 0.17, 22.627], [7.381, 9.547, 22.323], [2.212, 8.116, 20.022], [5.713, 5.655, 20.462], [3.879, 9.552, 22.33], [2.008, 9.635, 18.735], [0.381, 2.828, 23.734], [3.824, 1.62, 19.972], [9.132, 6.777, 24.082], [0.423, 1.636, 20.075], [9.131, 5.408, 22.614], [2.131, 5.414, 22.618], [3.948, 6.915, 19.963], [5.612, 0.363, 20.441], [5.634, 3.974, 24.152], [7.502, 8.388, 18.221], [2.072, 0.337, 20.456], [5.629, 6.78, 24.08], [0.383, 1.579, 22.147], [7.381, 2.826, 23.73], [2.13, 5.646, 20.519], [9.096, 0.891, 20.538], [9.13, 9.218, 24.14], [4.155, 8.046, 18.08], [3.347, 2.874, 16.242], [9.132, 0.164, 22.623], [5.663, 8.159, 20.062], [7.379, 6.821, 22.126], [2.066, 4.28, 18.957], [5.282, 3.951, 16.814], [9.816, 3.024, 14.255], [0.577, 6.876, 16.63], [8.157, 1.758, 15.101], [5.635, 4.622, 15.043], [5.319, 6.507, 15.381], [0.085, 3.501, 15.795], [3.823, 0.084, 18.592], [1.822, 4.197, 16.7], [2.596, 6.916, 16.47], [3.711, 1.007, 15.69], [5.45, 2.845, 19.972], [2.042, 0.08, 15.146], [9.589, 8.37, 15.991], [6.241, 1.451, 15.197], [4.156, 7.837, 16.114], [5.73, 9.535, 18.499], [7.263, 3.908, 14.848], [4.046, 3.772, 14.58], [1.806, 9.7, 16.675], [5.154, -0.007, 14.476], [0.728, 7.135, 14.655], [5.481, 9.342, 16.33], [7.351, 0.373, 18.452], [3.445, 9.055, 14.766], [0.331, 8.254, 18.225]]}, "run_times": ["melt and quench of 2 cells with the learned potential PET-MAD, 64 runs (170 atoms): 2,002 to 7,638 s each on 4 vCPUs (AMD EPYC, Intel Xeon).", "r²SCAN relaxation, 128 runs (170 atoms): 120 to 1,322 s each on 16 vCPUs (AMD EPYC, Intel Xeon).", "HSE06 single point, 4 runs (170 atoms): 693 to 792 s each on 16 vCPUs (AMD EPYC)."]}